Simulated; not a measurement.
{"formula": "CuZnF5", "space_group": "C2/c", "property": "band gap", "method": {"name": "HSE06, without phonons or spin–orbit coupling", "program": "dft", "known_error": "In our tests on 44 magnetic insulators of 3d metals, HSE06 missed the measured gap, mostly an edge of absorption, by 0.7 eV on average, and was usually too wide."}, "notes": ["Whether the gap is direct is judged in the zone of the magnetic cell, which is twice as large as the crystal's primitive cell and folds its bands.", "Excitations within a partly filled d shell can absorb light far below this gap.", "The remaining notes are on the crystal's structure and ground state.", "r²SCAN can choose the wrong magnetic order, or give one to a crystal that really has none."], "caution": "The crystal's structure or ground state is in some doubt; see the notes after the results.", "values": {"band_gap_eV": 3.0, "gap_type": "direct", "least_direct_gap_eV": 3.0}, "structure": {"cell": {"a": 8.291, "b": 6.092, "c": 8.312, "beta": 128.44}, "sites": [["Cu", "4c", 0.25, 0.25, 0], ["Zn", "4e", 0, 0.2206, 0.25], ["F", "4e", 0, 0.8438, 0.25], ["F", "8f", 0.1381, 0.2036, 0.1349], ["F", "8f", 0.3086, 0.0519, 0.5327]], "relaxed_in": "r²SCAN", "starting_structure": "a calculated one from the Alexandria database"}, "ground_state": {"method": "r²SCAN", "program": "dft", "energy_above_hull_meV_per_atom": 41, "band_gap_eV": 1.02, "magnetic_order": "antiferromagnetic"}, "notes_on_the_results": {"notes": ["The remaining notes are on the crystal's structure and ground state.", "The crystal's relaxation moved far from the starting structure.", "In its magnetic order, a distortion strains the crystal by up to 1.2% and shifts atoms by up to 0.09 Å, which is averaged out in the structure that is given."]}, "run_times": {"this_property": ["HSE06 single point with band energies (28 atoms, 24 k-points, bands at 6 k-points, spin-polarised): 48 s on 16 vCPUs (AMD EPYC)."]}}